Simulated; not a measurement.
{"property": "formation energy and charge levels of a defect in a 2D semiconductor or insulator", "host": "monolayer SnS (puckered)", "formula": "SnS", "defect": "Br on a site of S", "symbol": "Br_S", "series": ["Atoms on a site of S, in monolayer SnS, with what is put in changing", "Monolayers with Br on the site of an anion, with the host changing"], "method": "Plane-wave PAW DFT in our DFT code, on a free-standing monolayer that repeats only in its plane, with no symmetry and no vibrations. r²SCAN+rVV10 made 72 rough relaxations in a cell of 48 sites at one k-point, from different sites, remade bonds, random moves and net spins, and from the lowest neutral shapes among 120 relaxations in a learned potential. The search had no starts from the learned potential PET-MAD. In 3,051 other cases its starts gave a neutral form over 0.1 eV (4% of a typical gap) below the other first starts' in 1.0%, and such a form of another defect in 2.4%. That test covered only neutral states. r²SCAN+rVV10 relaxed the lowest few at each charge in the main cell of 100 sites at Γ, and HSE06, which has no dispersion here, relaxed the lowest few of those, and each charge's shape at the next. r²SCAN+rVV10 also tried HSE06's lowest. rev-vdW-DF2 relaxed only r²SCAN+rVV10's lowest, or failing that HSE06's. Each of these three functionals has its own lattice, which is held. Forces were brought under 0.025 eV/Å. The charges from −2 to +2 were tried. The screened hybrid is a single point on HSE06's structure. It is r²SCAN with a share of exact exchange that follows the sheet's calculated screening, from 10% at short range to 100% at long range. Spin–orbit coupling is only in the values that name it, which are single points with any moment along the normal. Each listed charge's lowest state in the main cell was tested by our DFT code's search for lower electronic states. A charged cell is corrected to a lone defect by our own form of the dielectric-slab correction (after Komsa and others, Phys. Rev. X 4, 031044), with r²SCAN+rVV10's static polarisabilities and the far atoms' potentials.", "lab_check_and_known_error": "This kind missed its lab check for levels, sites and ionisation energies, and passed it for the type of doping. The levels were measured by tunnelling in Mo and W dichalcogenides on substrates, while these sheets are free, and are themselves uncertain by 0.1 to 0.35 eV. With spin–orbit shifts added, HSE06's one-electron levels missed 21 measured depths by 0.30 eV on average (14% of the gap, against a mark of 10%), mostly by being shallower, and ordered 87% of clearly different pairs rightly. Its charge transition levels missed 12 by 0.29 eV (15%), the screened hybrid's by 0.27 (14%), and both ordered only 55% rightly. HSE06 had the measured type of doping in 24 of 26 cases, and the site, shape or spin in 10 of 14, some of them measured on thicker crystals, and two hosts' ionisation energies missed by 3% on average. Before doubtful measurements were set aside those were 25 of 29, 10 of 15 and, for three hosts, 6%. No formation energy was checked against a measurement. In r²SCAN+rVV10, and mostly in Mo and W dichalcogenides, a cell about twice as large moved formation energies and levels by 0.02 eV on average (under 1% of the mean energy or gap), though a shallow carrier's can move by 0.2. In that functional VASP repeated 49 formation energies to 0.02 eV on average (0.7% of their mean size), and 99 levels to under 0.01 eV (0.3% of the gap). In 59 cases from across this kind, a search with three times the starts found an HSE06 state that was over 0.1 eV lower (4% of a typical gap) at 10 of 195 charges, by up to 0.85 eV, though at none in a Mo or W dichalcogenide.", "definitions": "A defect counts as named while its guests stay near their sites and no other atom leaves its own by most of a bond. Other defects of the same atoms, such as swaps, weren't searched in full. Charge transition levels are thermodynamic, between the lowest shapes and spins found at each charge, and include the weakly screened energy of charging a sheet in vacuum. Of the band gaps, only the screened hybrid's and G₀W₀'s have that energy too, so a level just beyond another method's edge (a negative depth) can be inside a free sheet's gap. The screened hybrid's depths can be a few tenths of an eV too large, as its gap is mostly wider than G₀W₀'s and lacks spin–orbit coupling. A substrate or a dielectric would narrow the gap, and make donors and acceptors shallower. A carrier spreads over the cell if its mean weight on the outer half of the atoms is over 60% of that on all. A charge that is only such a carrier isn't counted, and a method that doesn't hold a charge has no value for its levels. A defect that is positive at mid-gap acts as a donor, and one that is negative as an acceptor, while a neutral one may still be a deep trap. There two charges are given where a level lies within 0.1 eV, and a neutral defect's spread carrier counts as given up. The screening length is 2π times the in-plane polarisability. One-electron levels are Kohn–Sham eigenvalues above that method's valence band, aligned by the far atoms with no charge correction. They're among the ten bands on either side of the last filled one, less those that spread over the cell. Without spin or spin–orbit coupling each holds two electrons. HSE06's solid reservoirs have r²SCAN+rVV10's cells, which are scaled to its own minimum unless they hold layers, chains or molecules. In a limit that is rich in one of the host's elements, the monolayer sets the other's, and no further compound is considered. A method in which the monolayer is unstable against its elements has no such limits. Heights count from the bent sheet, and nearest atoms are in Å from the defect's middle, with z along the normal. Moments are Hirshfeld's. A small v is a vacancy.", "notes": ["Br_S(0) is counted, in r²SCAN+rVV10 and the runs that start from it, with another shape. There: One Br lies 0.63 Å outwards from a site of S, with 2 Sn at 2.91 Å. From it, that site's other neighbours are 1 Sn at 3.61 Å.", "Br_S(0) ended with another shape in rev-vdW-DF2 than it started with.", "Br_S(-1) ended with another shape in rev-vdW-DF2 than it started with.", "At the charge +2, r²SCAN+rVV10 didn't hold a further hole at the defect.", "In r²SCAN+rVV10 the level to the charge -2 lies well inside the conduction band, and isn't listed."], "host_values": {"lattice_constants_Å": {"HSE06": [3.965, 4.439], "r²SCAN+rVV10": [3.959, 4.353], "rev-vdW-DF2": [4.053, 4.243]}, "bonds_in_HSE06_Å": {"Sn–S": [2.57, 2.66]}, "band_gap_eV": {"HSE06": 2.23, "screened hybrid": 3.08, "r²SCAN+rVV10": 1.87, "rev-vdW-DF2": 1.51, "r²SCAN+rVV10 with spin–orbit coupling": 1.79, "G₀W₀ from r²SCAN, on HSE06's structure": 3.07}, "valence_band_from_the_vacuum_eV": {"HSE06": -5.21, "screened hybrid": -5.67, "r²SCAN+rVV10": -4.95, "rev-vdW-DF2": -4.79, "r²SCAN+rVV10 with spin–orbit coupling": -4.96}, "static_screening_length_in_r²SCAN+rVV10_Å": 79.6, "carriers_trapped_by_the_perfect_sheet": {"about": "In the same cells and methods, the sheet with no defect was searched for a pair of holes or of electrons that traps itself, from joined atoms and broken bonds, and in HSE06 for a single carrier, from a few distortions. A positive depth means that they are lower trapped than in the band, and a negative one that the state is metastable. No barrier to trapping was calculated, and none of this was checked against a measurement.", "states": [{"carriers": "an electron", "structure_in_HSE06": "Of the host's atoms, these have drawn together: S–Sn from 3.37 to 2.67 Å. Of the host's atoms, these have drawn apart: S–Sn from 2.66 to 3.12 Å, S–Sn from 2.66 to 3.15 Å and S–Sn from 2.66 to 3.26 Å. The sheet bends by 0.3 Å across the cell. The largest moment is 0.31 μB, on Sn.", "transition": "(0/-1)", "below_the_conduction_band_eV": {"HSE06": -0.44, "screened hybrid": -0.01}}, {"carriers": "two electrons", "structure_in_HSE06": "Of the host's atoms, these have drawn together: S–Sn from 3.37 to 2.61 Å, S–Sn from 3.37 to 2.69 Å, S–Sn from 3.37 to 2.75 Å and Sn–Sn from 4.16 to 3.01 Å. Of the host's atoms, these have drawn apart: S–Sn from 2.66 to 3.18 Å, S–Sn from 2.66 to 3.24 Å and S–Sn from 2.66 to 3.52 Å. The sheet bends by 0.4 Å across the cell.", "transition": "(0/-2)", "below_the_conduction_band_eV": {"HSE06": -0.16, "screened hybrid": 0.28, "r²SCAN+rVV10": -0.3}}, {"carriers": "a hole", "structure_in_HSE06": "No bond is made or broken. The sheet bends by 0.2 Å across the cell. The largest moment is 0.32 μB, on Sn.", "transition": "(+1/0)", "above_the_valence_band_eV": {"HSE06": -0.15, "screened hybrid": 0.23}}, {"carriers": "two holes", "structure_in_HSE06": "Of the host's atoms, these have drawn together: S–Sn from 3.37 to 2.60 Å (×2). Of the host's atoms, these have drawn apart: S–Sn from 2.66 to 3.47 Å (×2). The sheet bends by 0.5 Å across the cell.", "transition": "(+2/0)", "above_the_valence_band_eV": {"HSE06": -0.08, "screened hybrid": 0.26, "r²SCAN+rVV10": -0.36}}]}, "formation_energy_eV_per_formula_unit": {"HSE06": -0.82, "r²SCAN+rVV10": -0.77, "rev-vdW-DF2": -0.83}}, "formation_energy_when_neutral_eV": {"caution": "Some of these results are doubtful; see the notes after them.", "from solid Br (Cmce) and α-S": {"HSE06": 0.96, "r²SCAN+rVV10": 1.0, "rev-vdW-DF2": 0.81}, "on the two limits": "They are lower bounds, since a guest's own compounds with the host's elements may form first, which can raise them by several eV.", "Sn-rich, with Br from solid Br (Cmce)": {"HSE06": 0.14, "r²SCAN+rVV10": 0.23, "rev-vdW-DF2": -0.03}, "S-rich, with Br from solid Br (Cmce)": {"HSE06": 0.96, "r²SCAN+rVV10": 1.0, "rev-vdW-DF2": 0.81}, "notes_on_the_results": {"caution": ["At the charge 0, r²SCAN+rVV10 has another shape or spin than HSE06, and rev-vdW-DF2 starts from that."]}}, "charge_with_the_Fermi_level_at_mid_gap": {"HSE06": "+1", "screened hybrid": "+1", "r²SCAN+rVV10": "+1", "rev-vdW-DF2": "+1"}, "charges_stable_within_the_gap": {"HSE06": [1, -1], "screened hybrid": [1, -1]}, "charge_transition_levels": [{"transition": "(+1/0)", "from_the_vacuum_eV": {"HSE06": -3.39, "screened hybrid": -3.44, "r²SCAN+rVV10": -3.47, "rev-vdW-DF2": -3.56, "r²SCAN+rVV10 with spin–orbit coupling": -3.5}, "above_the_valence_band_eV": {"HSE06": 1.82, "screened hybrid": 2.23, "r²SCAN+rVV10": 1.48, "rev-vdW-DF2": 1.23, "r²SCAN+rVV10 with spin–orbit coupling": 1.46}, "below_the_conduction_band_eV": {"HSE06": 0.41, "screened hybrid": 0.85, "r²SCAN+rVV10": 0.39, "rev-vdW-DF2": 0.27, "r²SCAN+rVV10 with spin–orbit coupling": 0.32}, "notes_on_the_results": {"caution": ["At the charge 0, r²SCAN+rVV10 has another shape or spin than HSE06, and rev-vdW-DF2 starts from that. In HSE06 the charge 0 is never the lowest (negative U)."]}}, {"transition": "(0/-1)", "from_the_vacuum_eV": {"HSE06": -3.72, "screened hybrid": -3.75, "r²SCAN+rVV10": -3.65, "rev-vdW-DF2": -3.67, "r²SCAN+rVV10 with spin–orbit coupling": -3.67}, "above_the_valence_band_eV": {"HSE06": 1.5, "screened hybrid": 1.92, "r²SCAN+rVV10": 1.3, "rev-vdW-DF2": 1.12, "r²SCAN+rVV10 with spin–orbit coupling": 1.29}, "below_the_conduction_band_eV": {"HSE06": 0.74, "screened hybrid": 1.16, "r²SCAN+rVV10": 0.57, "rev-vdW-DF2": 0.39, "r²SCAN+rVV10 with spin–orbit coupling": 0.49}, "notes_on_the_results": {"caution": ["At the charge 0, r²SCAN+rVV10 has another shape or spin than HSE06, and rev-vdW-DF2 starts from that. In HSE06 the charge 0 is never the lowest (negative U)."]}}, {"transition": "(+1/-1)", "from_the_vacuum_eV": {"HSE06": -3.55, "screened hybrid": -3.6, "r²SCAN+rVV10": -3.56, "rev-vdW-DF2": -3.62, "r²SCAN+rVV10 with spin–orbit coupling": -3.58}, "above_the_valence_band_eV": {"HSE06": 1.66, "screened hybrid": 2.08, "r²SCAN+rVV10": 1.39, "rev-vdW-DF2": 1.18, "r²SCAN+rVV10 with spin–orbit coupling": 1.38}, "below_the_conduction_band_eV": {"HSE06": 0.58, "screened hybrid": 1.01, "r²SCAN+rVV10": 0.48, "rev-vdW-DF2": 0.33, "r²SCAN+rVV10 with spin–orbit coupling": 0.41}}], "agreement_of_the_methods": "HSE06, r²SCAN+rVV10 and rev-vdW-DF2 agree on the sign of the formation energy from the elements, and span 0.19 eV, or 19% of the largest. HSE06, screened hybrid, r²SCAN+rVV10 and rev-vdW-DF2 agree on its charge at mid-gap. From the vacuum, the 4 functionals' (+1/0) levels span 0.17 eV, or 8% of HSE06's gap. From the vacuum, the 4 functionals' (0/-1) levels span 0.10 eV, or 4% of HSE06's gap. From the vacuum, the 4 functionals' (+1/-1) levels span 0.07 eV, or 3% of HSE06's gap.", "states": [{"charge": 1, "method": "HSE06", "net_spin_μB": 0, "structure": "One Br lies 0.21 Å outwards and 0.05 Å sideways from a site of S, with 3 Sn at 2.79 and 3.08 (×2) Å.", "Bader_charges_e": ["Br -0.63"], "one_electron_levels_in_the_gap_eV": {"HSE06": [], "r²SCAN+rVV10 with spin–orbit coupling": []}, "charge_correction_eV": 0.52, "nearest_atoms": ["Br 0.00 0.00 1.37", "Sn 0.00 -0.56 -1.37", "Sn 2.27 2.07 1.55", "Sn -2.28 2.07 1.55", "Sn 2.01 -2.84 1.56", "Sn -2.02 -2.84 1.57", "S -1.98 -2.20 -0.94", "S 1.98 -2.21 -0.94", "S 1.97 2.21 -0.98", "S -1.98 2.21 -0.98"]}, {"charge": 0, "method": "HSE06", "net_spin_μB": 1, "structure": "One Br lies 0.23 Å outwards from a site of S, with 2 Sn at 2.75 and 3.07 Å. From it, that site's other neighbours are 1 Sn at 3.39 Å. Of the host's atoms, these have drawn together: Sn–Sn from 3.96 to 3.17 Å. The sheet bends by 0.2 Å across the cell.", "largest_moments_μB": ["Sn 0.33", "Sn 0.21", "S 0.05"], "Bader_charges_e": ["Br -0.64"], "one_electron_levels_in_the_gap_eV": {"HSE06": ["1.35: up, filled, 68% on Sn, 30% on S"], "r²SCAN+rVV10 with spin–orbit coupling": ["1.44: filled"]}, "nearest_atoms": ["Br 0.00 0.00 1.47", "Sn -0.01 -0.46 -1.25", "Sn -2.25 2.08 1.67", "Sn 2.67 2.06 1.81", "Sn 2.02 -2.77 1.56", "Sn -2.02 -2.79 1.57", "S -1.95 2.28 -0.84", "S -2.00 -2.11 -0.92", "S 2.09 2.27 -0.68", "S 1.92 -2.21 -0.95"], "next_states_found": [{"higher_by_eV": {"HSE06": 0.02}, "net_spin_μB": 1, "structure": "One Br lies 0.58 Å outwards and 0.05 Å sideways from a site of S, with 2 Sn at 2.89 Å. From it, that site's other neighbours are 1 Sn at 3.84 Å."}, {"higher_by_eV": {"HSE06": 0.02}, "net_spin_μB": 1, "structure": "One Br lies 1.50 Å outwards and 0.50 Å sideways from a site of S, with 1 Sn at 2.79 Å. From it, that site's other neighbours are 2 Sn at 3.32 and 3.91 Å. Around a taken site of S, Sn–Sn has closed from 4.16 to 3.23 Å. The sheet bends by 0.4 Å across the cell."}]}, {"charge": -1, "method": "HSE06", "net_spin_μB": 0, "structure": "One Br lies 1.89 Å outwards and 0.75 Å sideways from a site of S, with 1 Sn at 2.71 Å. From it, that site's other neighbours are 2 Sn at 3.40 and 4.51 Å. Of the host's atoms, these have drawn together: Sn–Sn from 4.16 to 3.10 Å. The sheet bends by 0.5 Å across the cell.", "Bader_charges_e": ["Br -0.67"], "one_electron_levels_in_the_gap_eV": {"HSE06": ["0.91: filled, 80% on Sn, 19% on S"], "r²SCAN+rVV10 with spin–orbit coupling": ["0.77 (×2): filled"]}, "charge_correction_eV": 0.58, "nearest_atoms": ["Br 0.37 -0.07 3.24", "Sn -1.98 1.17 1.13", "Sn -0.53 -0.32 -1.17", "Sn 2.03 1.85 2.32", "S 1.48 2.03 -0.23", "S 1.47 -2.01 -0.46", "Sn -2.34 -2.49 1.18", "Sn 1.58 -2.89 1.92", "S -2.35 2.34 -1.21", "S 3.79 0.04 1.55", "S -2.40 -2.31 -1.36", "S -4.33 -0.09 0.87"], "next_states_found": [{"higher_by_eV": {"HSE06": 0.32}, "net_spin_μB": 0, "structure": "One Sn lies 0.44 Å outwards and 1.15 Å sideways from a site of Sn, with 2 S at 2.60 and 2.68 Å and 1 Sn at 2.97 Å. From it, that site's other neighbours are 1 S at 3.60 Å. One Br lies 0.30 Å outwards from a site of S, with 2 Sn at 2.75 and 3.01 Å. Those two sites are 2.66 Å apart. Of the host's atoms, these have drawn together: S–Sn from 3.37 to 2.71 Å. Of the host's atoms, these have drawn apart: S–Sn from 2.66 to 3.47 Å. The sheet bends by 0.5 Å across the cell."}]}], "lowest_neutral_shapes_of_the_search": [{"method": "r²SCAN+rVV10, roughly, in the small cell", "above_the_lowest_eV": 0.0, "net_spin_μB": 1, "structure": "One Br lies 0.61 Å outwards from a site of S, with 2 Sn at 2.90 Å. From it, that site's other neighbours are 1 Sn at 3.64 Å."}, {"method": "r²SCAN+rVV10, roughly, in the small cell", "above_the_lowest_eV": 0.08, "net_spin_μB": 1, "structure": "One Br lies 0.19 Å outwards and 0.05 Å sideways from a site of S, with 2 Sn at 2.75 and 3.04 Å. From it, that site's other neighbours are 1 Sn at 3.38 Å. Of the host's atoms, these have drawn together: Sn–Sn from 3.96 to 3.14 Å."}, {"method": "r²SCAN+rVV10, roughly, in the small cell", "above_the_lowest_eV": 0.1, "net_spin_μB": 1, "structure": "One Br lies 1.40 Å outwards and 0.44 Å sideways from a site of S, with 2 Sn at 2.87 and 3.10 Å. From it, that site's other neighbours are 2 Sn at 3.28 and 3.76 Å. Around a taken site of S, Sn–Sn has closed from 4.17 to 3.29 Å. The sheet bends by 0.2 Å across the cell."}], "run_times": ["r²SCAN+rVV10 single point in our DFT code (48 atoms): 20 s on 4 vCPUs (AMD EPYC).", "r²SCAN+rVV10 rough relaxations of the search, up to eight in turn, in our DFT code, 18 runs (48 atoms): 85 to 3,667 s each on 4 vCPUs (AMD EPYC 9755).", "relaxations with a learned potential, and not DFT (48 atoms): 8 s on one shared H100.", "r²SCAN+rVV10 single point in our DFT code, 5 runs (100 atoms): 27 to 137 s each on 16 vCPUs (AMD EPYC, AMD EPYC 9755).", "r²SCAN+rVV10 relaxation in our DFT code, 11 runs (100 atoms): 82 to 390 s each on 16 vCPUs (AMD EPYC 9755, AMD EPYC 9845).", "HSE06 single point in our DFT code (100 atoms): 14 s on one H100.", "HSE06 relaxation in our DFT code, 9 runs (100 atoms): 12 to 25 s each on one H100.", "HSE06 search for a lower electronic state in our DFT code, 4 runs (100 atoms): 28 to 34 s each on one H100.", "r²SCAN+rVV10 search for a lower electronic state in our DFT code, 4 runs (100 atoms): 166 to 277 s each on 16 vCPUs (AMD EPYC 9755, Intel Xeon 6975P-C).", "screened hybrid single point in our DFT code (100 atoms): 29 s on one H100.", "screened hybrid single point with a search for a lower electronic state in our DFT code, 3 runs (100 atoms): 36 to 90 s each on one H100.", "rev-vdW-DF2 single point in our DFT code (100 atoms): 29 s on 16 vCPUs (AMD EPYC).", "rev-vdW-DF2 relaxation with a search for a lower electronic state in our DFT code, 3 runs (100 atoms): 112 to 303 s each on 16 vCPUs (AMD EPYC 9755, Intel Xeon Platinum 8488C).", "r²SCAN+rVV10 spin–orbit single point in our DFT code (100 atoms): 15 s on one H200.", "r²SCAN+rVV10 spin–orbit single point with a search for a lower electronic state in our DFT code, 3 runs (100 atoms): 12 to 28 s each on one H100."]}